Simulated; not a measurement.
{"film": "amorphous In–Zn oxide (In:Zn = 5:1)", "defect": "one added H", "method": "Plane-wave PAW DFT in VASP 6.6.1, with the potentials In_d, Ga_d_GW, Zn, O and H, at 450 eV, in a periodic amorphous cell of about 72 metal atoms, made self-consistent at the one k-point (¼, ¼, ¼). Each run begins with a rough one in PBEsol, which in a charged cell gives a BRMIX warning, as it starts from neutral atoms. Every run is a single point at a structure that r²SCAN relaxed in our DFT code, in a cell that a learned potential had quenched. A defect's structure is a minimum from a search about one site. It needn't be the lowest there, nor its charge the stable one. The cell has one defect for about 100 O, and a uniform background cancels any charge. Its O are matched to the perfect film's by the least movement, which also names any vacant site, and a distance from the defect is from the nearest of that site and its H. r²SCAN and LAK are meta-GGAs, and HSE06 is a screened hybrid. A quadrupole coupling, as NMR sees it, is C_Q = eQV_zz/h, where V_zz is the largest principal value in size of the electric field gradient at the nucleus, with the atoms at rest and no spin. η is that tensor's asymmetry, from 0 to 1, and near 1 the sign of C_Q means little. Q is 2.85783 for ²H, −25.58 for ¹⁷O, 772 for ¹¹⁵In, 107 for ⁷¹Ga and 122 for ⁶⁷Zn, in mb (Pyykkö, Mol. Phys. 116, 1328, 2018), the last good to 8%. The cores are frozen, so their polarisation is left out. The atoms described are any H, any hydroxyl's O, the nearest metal to any H on metal and, where electrons are trapped, the nearby metal or pair of metals whose spheres gain most s electrons in r²SCAN. Beside an H, those must also match the metals that hold the electrons in our DFT code. If that leaves no O or no metal, the most changed one is added, which is that within 4 Å whose 1s level the defect moves most, up or down. In, Ga and Zn count as bonded to O within 2.65, 2.35 and 2.5 Å, and to H within 2.45, 2.2 and 2.25, and H to O within 1.3.", "film's_making": "The film is modelled by 7 cubic, periodic and stoichiometric cells of 174 atoms, with no surface and no hydrogen of their own. A learned potential cooled each from a melt, at 30 K/ps from 1,900 to 700 K, at no pressure. Most compositions were cooled more slowly, but those like this one then tend to crystallise. 1 more of this film's cells was dropped for beginning to crystallise. r²SCAN relaxed the cells to zero pressure, though a cube keeps a shear stress of about 1 GPa, and aged them: it put a vacancy (neutral, and +2) or a proton at each O, or a hydride beside each metal atom, relaxed, undid that and relaxed again, and kept any form that was over 0.04 eV lower with no O–O or metal–metal bond. A wider search can still find lower ones. A sputtered or ALD film isn't made so, and its structure may differ.", "known_errors": "Against PySCF's r²SCAN with all electrons in 11 small molecules, the gradients at In, Ga and Zn were on average 10 to 12% too small with the usual potentials, and 2 to 4% with semicore ones, which free the next s and p shells. With either they were about 4% too small at O, and 3% too large at H. In four cells of amorphous InGaZnO₄, semicore potentials raised In's by 10%, Ga's by 9% and Zn's by 4%. No value here is corrected for that. In five defects' cells with the usual potentials, a cutoff of 600 eV or four k-points moved an element's in r²SCAN by under 1% on average. No larger cell was tried, and no second code has repeated a film.", "lab_check": "Against seven measured couplings of Zn, Ga and O in crystalline oxides and hydroxides, r²SCAN's median miss was 20%, which misses our bar of 15%, LAK's 20% and HSE06's 18%. r²SCAN's were 20 to 26% too small at three Ga, 43% at the one Zn, and up to 17% too large at three O. With semicore potentials, which we tried afterwards, its median miss was 18%. We found none at In or H, or in a film.", "series": "Quadrupole couplings: added H atoms in amorphous In–Zn oxide (In:Zn = 5:1)", "cell": {"name": "cell 5, site 113", "atoms_with_no_defect": "In60 Zn12 O102", "side_Å": 13.24, "film's_density_g/cm³": 6.63}, "charge": "−1", "hydrogen_is": "H on metal", "atoms_within_4_Å_of_the_defect_or_described_below,_by_their_numbers_in_this_cell,_xyz_in_Å": "H 174: 0.00 0.00 0.00; Zn 62: 0.81 -1.25 0.93; In 13: -0.78 0.09 -1.85; O 125: 1.16 -0.56 -2.29; O 169: -0.43 -2.76 0.17; O 113: -2.49 -0.75 1.04; O 103: 2.38 0.09 1.52; O 85: -2.32 1.29 -1.12; O 105: -0.07 2.64 1.28; O 170: 2.40 -1.99 -0.23; In 36: 1.22 1.61 2.59; O 74: -2.20 -1.41 -2.03; In 31: -1.95 2.69 0.29; In 42: 3.37 -0.15 -0.44; O 121: 0.66 -1.98 2.82; In 37: -2.60 -2.50 -0.04; O 99: -0.63 0.89 3.46; O 144: 3.05 1.99 -0.40; In 8: 1.58 -2.57 -2.09; In 50: -2.44 0.02 2.92; In 2: 1.43 3.60 0.12", "about_this_form": ["The perfect film here is a lower form of the cell, to which the search for this defect led.", "This form came from a search for H on metal, which usually isn't the lowest at this charge: in r²SCAN a hydroxyl beside a metal–metal bond is often lower."], "nuclei": [{"nucleus": "²H of atom 174", "is": "an H on metal", "neighbours_(and_how_many_O_each_metal_has)": "Zn at 1.76 Å (4 O), In at 2.01 Å (4 O); nearest O at 2.63 and 2.80 Å", "C_Q_MHz": {"r²SCAN": 0.047, "LAK": 0.049, "HSE06": 0.05}, "η": {"r²SCAN": 0.3, "LAK": 0.3, "HSE06": 0.3}}, {"nucleus": "¹⁷O of atom 125", "is": "the most changed O within 4 Å", "neighbours_(and_how_many_O_each_metal_has)": "In at 2.06 Å (5 O), In at 2.09 Å (4 O), In at 2.10 Å (5 O)", "from_the_defect_Å": 2.63, "in_the_perfect_film": "In at 2.07 Å (4 O), In at 2.11 Å (5 O), In at 2.19 Å (5 O)", "moved_from_there_Å": 0.25, "in_the_perfect_film_in_r²SCAN": {"C_Q_MHz": 3.86, "η": 0.62}, "C_Q_MHz": {"r²SCAN": 4.53, "LAK": 4.19, "HSE06": 4.76}, "η": {"r²SCAN": 0.15, "LAK": 0.15, "HSE06": 0.16}}, {"nucleus": "⁶⁷Zn of atom 62", "is": "the nearest metal to an H on metal", "neighbours": "O at 2.03, 2.09, 2.10 and 2.15 Å; H at 1.76 Å; nearest metal Zn at 2.79 Å", "from_the_defect_Å": 1.76, "in_the_perfect_film": "O at 1.95, 2.01, 2.02 and 2.03 Å; nearest metal Zn at 2.70 Å", "moved_from_there_Å": 0.41, "in_the_perfect_film_in_r²SCAN": {"C_Q_MHz": 38.4, "η": 0.08}, "C_Q_MHz": {"r²SCAN": 12.0, "LAK": 12.4, "HSE06": 12.4}, "η": {"r²SCAN": 0.08, "LAK": 0.09, "HSE06": 0.1}}], "other_atoms_within_4_Å": {"columns": "the atom (and its neighbours), its distance from the defect in Å, C_Q in MHz in the perfect film in r²SCAN, the same here in r²SCAN, LAK and HSE06, and η here in r²SCAN", "rows": ["In 13 (4 O and 1 H, was 4 O) 2.01 272 -210 -208 -221 0.23", "O 169 (InZn3) 2.80 -2.34 -1.38 -1.26 -1.42 0.68", "O 113 (In3) 2.80 -3.90 4.45 -4.18 4.69 0.97", "O 103 (In3Zn) 2.83 2.92 3.61 3.42 3.81 0.61", "O 85 (In4, was In3) 2.89 3.88 3.14 2.88 3.32 0.40", "O 105 (In4) 2.93 -3.19 -3.20 -3.05 -3.33 0.52", "O 170 (In3Zn) 3.12 -1.87 -1.89 -1.79 -2.04 0.45", "In 36 (6 O) 3.29 162 175 174 182 0.51", "O 74 (In4) 3.31 -2.23 -1.97 -1.82 -2.10 0.56", "In 31 (6 O) 3.34 -283 -325 -323 -342 0.37", "In 42 (5 O) 3.41 230 225 222 236 0.59", "O 121 (In2Zn2) 3.51 3.66 3.99 3.75 4.22 0.38", "In 37 (6 O) 3.61 -227 -194 -193 -201 0.61", "O 99 (In4) 3.62 2.93 2.98 2.86 3.05 0.79", "O 144 (In4) 3.66 2.18 2.34 2.26 2.46 0.73", "In 8 (5 O) 3.67 285 309 307 324 0.51", "In 50 (5 O) 3.80 173 -167 -166 -178 0.88", "In 2 (6 O) 3.87 -295 -271 -268 -286 0.38"]}, "run_times": ["r²SCAN ground state, with core levels and field gradients, in VASP, 2 runs (174 to 175 atoms): 499 to 1,153 s each on 16 vCPUs (AMD EPYC, Intel Xeon).", "LAK ground state, with core levels and field gradients, in VASP (175 atoms): 872 s on 16 vCPUs (AMD EPYC).", "HSE06 ground state, with core levels and field gradients, in VASP (175 atoms): 2,548 s on 16 vCPUs (AMD EPYC)."]}